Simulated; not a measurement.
{"material": "amorphous C₉₅H₅ at 3.457 g/cm³", "nominal_atomic_percent": {"C": 95.0, "H": 5.0}, "how_its_cells_were_made": "Learned potentials (NEPs) cooled 6 melts of about 104 atoms (starting temperature 4000 K) at 35 to 560 K/ps, at the stated density. Of several coolings of each, the amorphous one of lowest energy was annealed by the learned potential PET-MAD. The amorphous ones were 6 from NEP89. VASP, in r²SCAN+rVV10 without spin, then relaxed each glass's atoms at 0 K. Springs hindered gas molecules from forming while it was hot. The density is an input. So fast a quench leaves far more dangling bonds than a real film has, and the composition may really crystallise or unmix.", "cell": "Number 5 of 6. One cell's values scatter about the glass's.", "atoms_in_the_cell": {"C": 99, "H": 6}, "structure": {"method": "A learned potential's quench, last relaxed in r²SCAN+rVV10 by our DFT code.", "cubic_cell_side_angstrom": 8.311, "positions_angstrom": {"C": [[6.28, 0.4, 3.74], [7.32, 1.86, 5.29], [5.0, 7.83, 3.16], [2.44, 4.38, 6.59], [1.2, 3.9, 1.63], [2.97, 5.8, 2.71], [5.85, 8.04, 7.97], [5.05, 3.89, 3.87], [1.33, 2.28, 6.05], [6.61, 0.55, 5.23], [1.39, 2.3, 1.75], [3.69, 0.27, 3.37], [3.58, 0.44, 7.3], [5.07, 2.24, 8.17], [8.09, 8.11, 7.29], [7.04, 7.59, 1.92], [4.99, 0.09, 0.83], [0.13, 6.54, 7.45], [4.84, 8.21, 6.75], [6.5, 4.07, 4.42], [2.52, 4.37, 2.5], [1.78, 7.71, 5.56], [7.26, 7.71, 3.39], [5.27, 6.79, 4.14], [5.05, 2.07, 5.46], [5.36, 6.05, 1.03], [1.09, 3.75, 5.91], [2.24, 8.0, 6.9], [7.26, 3.18, 0.1], [3.23, 5.93, 4.31], [3.77, 1.93, 7.4], [8.03, 4.39, 6.47], [0.5, 0.03, 5.17], [2.07, 6.7, 4.75], [1.23, 0.02, 0.73], [1.12, 0.38, 7.61], [7.54, 7.94, 5.91], [7.99, 4.38, 7.96], [4.99, 2.37, 3.95], [7.36, 0.68, 1.3], [0.49, 0.95, 1.57], [8.19, 5.79, 6.03], [3.83, 2.56, 6.05], [6.66, 6.56, 4.27], [1.32, 6.1, 8.29], [5.41, 4.64, 6.58], [5.77, 6.07, 6.69], [3.68, 8.08, 0.31], [7.47, 5.91, 0.04], [2.59, 0.3, 1.17], [7.23, 2.99, 1.4], [8.14, 3.86, 2.25], [6.38, 2.55, 6.18], [2.55, 2.41, 8.1], [5.32, 0.69, 5.72], [2.37, 6.69, 7.56], [3.79, 3.78, 1.81], [3.58, 4.41, 0.52], [6.27, 1.82, 3.3], [4.06, 5.66, 0.55], [7.26, 5.29, 3.86], [7.36, 5.18, 2.38], [0.35, 5.47, 4.44], [1.28, 2.04, 3.24], [1.9, 6.76, 2.48], [7.21, 2.71, 4.06], [2.65, 1.83, 1.15], [4.31, 6.57, 5.02], [3.78, 1.79, 3.28], [0.21, 3.13, 3.56], [3.82, 4.08, 5.99], [3.7, 6.62, 7.89], [6.58, 3.96, 5.93], [1.05, 4.11, 4.45], [2.63, 1.99, 5.36], [1.16, 4.53, 0.26], [1.07, 0.6, 2.94], [4.54, 6.78, 6.5], [0.35, 1.46, 5.45], [2.44, 8.2, 2.59], [1.05, 6.64, 3.74], [5.51, 7.43, 1.81], [0.33, 7.94, 3.77], [1.32, 1.86, 7.47], [2.47, 3.84, 3.88], [1.01, 6.85, 1.24], [5.93, 5.04, 1.91], [7.04, 0.59, 8.08], [3.67, 4.45, 4.56], [7.86, 6.38, 1.45], [4.99, 4.31, 2.5], [5.08, 1.6, 1.17], [6.44, 1.82, 1.83], [2.44, 3.93, 8.0], [6.97, 6.57, 5.74], [6.14, 6.46, 8.08], [3.87, 2.25, 1.87], [2.54, 2.37, 3.94], [6.48, 2.14, 7.62]], "H": [[4.95, 3.29, 0.09], [2.28, 5.47, 6.53], [5.4, 4.32, 7.6], [2.76, 0.93, 5.36], [0.47, 2.33, 7.94], [3.54, 0.06, 4.41]]}}, "density": {"method": "It's an input.", "g_per_cm3": 3.46}, "pressure": {"method": "The static pressure at that density, in r²SCAN+rVV10 by our DFT code.", "known_error": "It was within 1.5 GPa of VASP's in 19 films. It depends on the quench, and isn't a prediction of a deposited film's stress.", "caution": "Some of these results are doubtful; see the notes after them.", "gpa": 35.4, "notes_on_the_results": {"caution": ["At this density the quenched network is strongly compressed, so the values below aren't those of a film that is free of stress."]}}, "thermal_conductivity": {"method": "Calculated by the harmonic theory of Allen and Feldman, in r²SCAN+rVV10 without spin, by our plane-wave PAW DFT code. That relaxed the cell's atoms again at its volume, to 0.003 eV/Å, and found its force constants by perturbation theory, at 500 eV and the k-point (¼, ¼, ¼). They were interpolated to 4×4×4 wavevectors. The long-ranged forces of the Born charges are left out in this cell, where the filled and empty levels at that k-point, which may be a defect's, lie within 0.5 eV, and the levels there are smeared by 0.05 eV. A mode's diffusivity sums its couplings to the others by the heat flux, and we gave that sum's delta function a Gaussian's standard deviation of 3.3 meV, which is four spacings of the lower half of the modes. The modes have Bose–Einstein statistics, and the structure is frozen at every temperature. Anharmonicity, the long free paths of sound waves, any electrons' heat and a film's interfaces are left out.", "known_error": "It failed its check, and can read far too low. For 17 films of silicon nitride, silicon and carbon at room temperature, it gave a median 0.7 of the measured value, and 0.4 to 1.0 for eight in ten. It told them apart no better than one constant does. Hydrogenated silicon came out at a third of the measured value, and a bulk diamond-like carbon at under a tenth. Three carbon films read 0.8 to 1.5 at room temperature, and 0.4 to 0.9 at 100 K.", "cautions": ["Some of these results are doubtful; see the notes after them."], "at_300_k_w_per_m_k": 2.68, "along_x_y_and_z_at_300_k_w_per_m_k": [2.78, 2.48, 2.78], "by_temperature_w_per_m_k": {"100 K": 0.481, "150 K": 1.02, "200 K": 1.61, "250 K": 2.17, "300 K": 2.68, "400 K": 3.48, "500 K": 4.03, "600 K": 4.41}, "notes_on_the_results": {"cautions": ["In this cell, halving or doubling the Gaussian changes the value at 300 K by 21%.", "In this cell, halving or doubling the Gaussian changes the value at 100 K by 59%."]}}, "run_times": ["r²SCAN+rVV10 relaxation, perturbation theory and Allen–Feldman sums in our DFT code (105 atoms): 290 s on 16 vCPUs (AMD EPYC)."]}